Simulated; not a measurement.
{"material": "In(101) on WSi₂(101) (molybdenum disilicide structure)", "family": "metal films on silicides and a germanide", "design": {"metal": "In(101)", "substrate": "WSi2(101)"}, "interface": "In(101) on WSi₂(101) (molybdenum disilicide structure)", "metal_structure": "body-centred tetragonal", "model": "A clean film on a clean face, at 0 K. It is strained to a common cell with at least six of its atoms to a layer, and never to a smaller one or a multiple of that, even where the two lattices match, so it usually meets the face at many different sites. The work of adhesion is the work to part them, or twice the metal's surface energy if that is less. The contact angle follows from it by the Young–Dupré equation.", "method": "r²SCAN+rVV10 with PAW at 450 eV, in the DFT code. The learned potential PET-MAD searched for the face's reconstruction and the film's placing, and DFT relaxed the lowest that it found, with the ceramic's lower half held and the film's outer layers rigid. There is no dipole correction. Each material's crystal and surface energy, and an insulator's band edges, were calculated once beforehand, and aren't among this design's timed runs.", "check_against_measurements": {"summary": "No measurement of wetting was found for these crystals, so the values are unchecked. On insulating oxides and halides, the same method's changes were 0.73 J/m² off, against 0.84 for predicting none.", "properties": {}}, "caution": "Some of these results are doubtful; see the notes after them.", "work_of_adhesion_J_per_m2": 1.03, "work_to_part_J_per_m2": 1.66, "work_to_part_before_sides_relax_J_per_m2": 1.84, "work_to_part_by_PET_MAD_J_per_m2": 1.38, "given_back_as_sides_relax_J_per_m2": {"film": 0.17, "ceramic": 0.01}, "contact_angle_degrees": 0, "metal_surface_energy_J_per_m2": 0.52, "ceramic_surface_energy_mean_of_both_faces_J_per_m2": 2.57, "first_layer_above_highest_ceramic_atom_angstrom": 2.26, "first_layer_to_nearest_ceramic_atom": {"In–Si": {"least_angstrom": 2.71, "mean_angstrom": 2.87, "film_atoms": 10, "film_atoms_near_the_least": 10, "near_means_within_angstrom": 0.35}, "In–W": {"least_angstrom": 2.93, "mean_angstrom": 3.38, "film_atoms": 10, "film_atoms_near_the_least": 4, "near_means_within_angstrom": 0.35}}, "in_the_top_angstrom_of_a_cell_of_the_bare_face": "1 Si and 1 W", "area_angstrom2": 94.6, "film_principal_strains": [0.0184, -0.0224], "angle_as_laid_between_film_shortest_in_plane_bond_and_face_shortest_repeat_degrees": 69.2, "k_mesh": [3, 2, 1], "crystals": ["WSi₂ is indexed in I4/mmm, with a = 3.205 Å, c = 7.796 Å, as DFT relaxed it. It started from the Crystallography Open Database's entry 1532195, which PET-MAD relaxed first."], "structure_relaxed_by_PET_MAD": {"cell_angstrom": [[-7.878, 2.996, 0.0], [-0.049, -11.984, 0.0], [0.0, 0.0, 29.266]], "elements": ["Si", "Si", "Si", "Si", "Si", "Si", "Si", "W", "W", "W", "W", "W", "W", "W", "Si", "Si", "Si", "Si", "Si", "Si", "Si", "Si", "Si", "Si", "Si", "Si", "Si", "Si", "W", "W", "W", "W", "W", "W", "W", "Si", "Si", "Si", "Si", "Si", "Si", "Si", "Si", "Si", "Si", "Si", "Si", "Si", "Si", "W", "W", "W", "W", "W", "W", "W", "Si", "Si", "Si", "Si", "Si", "Si", "Si", "In", "In", "In", "In", "In", "In", "In", "In", "In", "In", "In", "In", "In", "In", "In", "In", "In", "In", "In", "In", "In", "In", "In", "In", "In", "In", "In", "In", "In", "In", "In", "In", "In", "In", "In", "In", "In", "In", "In", "In"], "positions_angstrom": [[-6.684, -7.746, 5.5], [-5.544, -4.75, 5.5], [-2.175, -7.746, 5.5], [-4.405, -1.754, 5.5], [-1.035, -4.75, 5.5], [-3.314, -10.742, 5.5], [-7.774, 1.242, 5.5], [-4.464, -6.877, 6.45], [-3.324, -3.881, 6.45], [-7.833, -3.881, 6.45], [-2.185, -0.885, 6.45], [-6.694, -0.885, 6.45], [-1.094, -9.873, 6.45], [-5.554, 2.111, 6.45], [-6.75, -6.007, 7.328], [-5.611, -3.011, 7.328], [-2.241, -6.007, 7.328], [-4.471, -0.015, 7.328], [-1.102, -3.011, 7.328], [-3.381, -9.003, 7.328], [-7.841, 2.981, 7.328], [-5.631, -8.147, 8.339], [-4.492, -5.151, 8.339], [-1.122, -8.147, 8.339], [-3.353, -2.155, 8.339], [-7.862, -2.155, 8.339], [-2.213, 0.842, 8.339], [-6.722, 0.842, 8.339], [-3.37, -7.292, 9.342], [-2.23, -4.296, 9.342], [-6.739, -4.296, 9.342], [-1.091, -1.3, 9.342], [-5.6, -1.3, 9.342], [-7.878, -7.292, 9.342], [-4.46, 1.696, 9.342], [-5.622, -6.424, 10.349], [-4.493, -3.438, 10.362], [-1.116, -6.433, 10.331], [-3.354, -0.445, 10.355], [-7.852, -0.442, 10.334], [-2.26, -9.438, 10.34], [-6.716, 2.554, 10.334], [-4.5, -8.598, 11.324], [-3.359, -5.594, 11.327], [-7.854, -5.567, 11.322], [-2.215, -2.59, 11.316], [-6.722, -2.586, 11.35], [-1.07, 0.42, 11.319], [-5.583, 0.41, 11.346], [-6.75, -7.709, 12.258], [-5.61, -4.724, 12.281], [-2.25, -7.728, 12.245], [-4.473, -1.731, 12.28], [-1.111, -4.722, 12.248], [-3.332, 1.263, 12.266], [-7.847, 1.282, 12.251], [-4.546, -6.884, 13.17], [-3.393, -3.86, 13.166], [-0.071, -6.834, 13.199], [-2.26, -0.853, 13.148], [-6.802, -0.832, 13.197], [-1.178, -9.815, 13.158], [-5.646, 2.144, 13.208], [-6.0, -1.053, 15.797], [-7.052, -4.196, 15.727], [-7.133, -7.394, 15.133], [-8.171, -10.548, 15.115], [-9.159, -1.65, 15.117], [-10.35, -4.778, 15.118], [-10.378, -8.028, 15.326], [-11.26, 0.826, 15.4], [-4.396, -5.31, 15.446], [-5.091, -9.714, 15.904], [-6.214, -3.128, 18.452], [-7.103, -6.636, 18.12], [-7.901, -9.94, 18.106], [-8.677, -1.22, 18.129], [-9.416, -4.492, 18.053], [-10.142, -7.733, 18.351], [-10.969, -10.984, 18.4], [-11.75, -2.26, 18.41], [-12.473, -5.408, 18.516], [-5.414, -11.764, 18.468], [-4.792, -1.591, 21.066], [-5.595, -4.886, 21.066], [-6.397, -8.182, 21.066], [-7.2, -11.478, 21.066], [-7.953, -2.789, 21.066], [-8.756, -6.085, 21.066], [-9.558, -9.381, 21.066], [-10.312, -0.692, 21.066], [-11.114, -3.988, 21.066], [-11.917, -7.283, 21.066], [-6.761, -1.437, 23.766], [-7.563, -4.732, 23.766], [-8.366, -8.028, 23.766], [-9.168, -11.324, 23.766], [-9.922, -2.635, 23.766], [-10.724, -5.931, 23.766], [-11.527, -9.226, 23.766], [-12.28, -0.538, 23.766], [-5.204, -6.83, 23.766], [-6.007, -10.125, 23.766]]}, "structure_relaxed_by_DFT": {"cell_angstrom": [[-7.878, 2.996, 0.0], [-0.049, -11.984, 0.0], [0.0, 0.0, 29.266]], "elements": ["Si", "Si", "Si", "Si", "Si", "Si", "Si", "W", "W", "W", "W", "W", "W", "W", "Si", "Si", "Si", "Si", "Si", "Si", "Si", "Si", "Si", "Si", "Si", "Si", "Si", "Si", "W", "W", "W", "W", "W", "W", "W", "Si", "Si", "Si", "Si", "Si", "Si", "Si", "Si", "Si", "Si", "Si", "Si", "Si", "Si", "W", "W", "W", "W", "W", "W", "W", "Si", "Si", "Si", "Si", "Si", "Si", "Si", "In", "In", "In", "In", "In", "In", "In", "In", "In", "In", "In", "In", "In", "In", "In", "In", "In", "In", "In", "In", "In", "In", "In", "In", "In", "In", "In", "In", "In", "In", "In", "In", "In", "In", "In", "In", "In", "In", "In", "In"], "positions_angstrom": [[-6.684, -7.746, 5.5], [-5.544, -4.75, 5.5], [-2.175, -7.746, 5.5], [-4.405, -1.754, 5.5], [-1.035, -4.75, 5.5], [-3.314, -10.742, 5.5], [-7.774, 1.242, 5.5], [-4.464, -6.877, 6.45], [-3.324, -3.881, 6.45], [-7.833, -3.881, 6.45], [-2.185, -0.885, 6.45], [-6.694, -0.885, 6.45], [-1.094, -9.873, 6.45], [-5.554, 2.111, 6.45], [-6.75, -6.007, 7.328], [-5.611, -3.011, 7.328], [-2.241, -6.007, 7.328], [-4.471, -0.015, 7.328], [-1.102, -3.011, 7.328], [-3.381, -9.003, 7.328], [-7.841, 2.981, 7.328], [-5.631, -8.147, 8.339], [-4.492, -5.151, 8.339], [-1.122, -8.147, 8.339], [-3.353, -2.155, 8.339], [-7.862, -2.155, 8.339], [-2.213, 0.842, 8.339], [-6.722, 0.842, 8.339], [-3.37, -7.292, 9.342], [-2.23, -4.296, 9.342], [-6.739, -4.296, 9.342], [-1.091, -1.3, 9.342], [-5.6, -1.3, 9.342], [-7.878, -7.292, 9.342], [-4.46, 1.696, 9.342], [-5.62, -6.426, 10.335], [-4.487, -3.435, 10.345], [-1.115, -6.434, 10.326], [-3.348, -0.44, 10.344], [-7.85, -0.443, 10.327], [-2.256, -9.435, 10.334], [-6.713, 2.556, 10.326], [-4.513, -8.58, 11.332], [-3.373, -5.587, 11.333], [-7.872, -5.56, 11.331], [-2.23, -2.579, 11.323], [-6.738, -2.578, 11.355], [-1.086, 0.431, 11.328], [-5.601, 0.417, 11.349], [-6.776, -7.688, 12.225], [-5.637, -4.706, 12.252], [-2.281, -7.718, 12.227], [-4.503, -1.712, 12.264], [-1.142, -4.709, 12.219], [-3.366, 1.279, 12.251], [-7.878, 1.296, 12.216], [-4.576, -6.859, 13.178], [-3.424, -3.847, 13.158], [-0.103, -6.822, 13.182], [-2.283, -0.838, 13.154], [-6.842, -0.819, 13.181], [-1.19, -9.807, 13.165], [-5.695, 2.167, 13.176], [-6.011, -1.053, 15.792], [-7.113, -4.17, 15.73], [-7.012, -7.41, 15.165], [-8.118, -10.538, 15.143], [-9.14, -1.592, 15.146], [-10.332, -4.761, 15.174], [-10.2, -8.052, 15.436], [-11.243, 0.824, 15.463], [-4.406, -5.28, 15.505], [-5.0, -9.866, 15.833], [-6.175, -3.124, 18.45], [-7.094, -6.646, 18.173], [-7.907, -9.928, 18.188], [-8.704, -1.236, 18.234], [-9.383, -4.466, 18.148], [-10.149, -7.685, 18.466], [-10.974, -10.96, 18.479], [-11.762, -2.3, 18.47], [-12.476, -5.441, 18.46], [-5.406, -11.763, 18.489], [-4.854, -1.628, 21.096], [-5.657, -4.923, 21.096], [-6.459, -8.219, 21.096], [-7.262, -11.515, 21.096], [-8.015, -2.826, 21.096], [-8.818, -6.122, 21.096], [-9.62, -9.417, 21.096], [-10.374, -0.729, 21.096], [-11.176, -4.024, 21.096], [-11.979, -7.32, 21.096], [-6.822, -1.474, 23.795], [-7.625, -4.769, 23.795], [-8.427, -8.065, 23.795], [-9.23, -11.361, 23.795], [-9.984, -2.672, 23.795], [-10.786, -5.968, 23.795], [-11.588, -9.263, 23.795], [-12.342, -0.575, 23.795], [-5.266, -6.866, 23.795], [-6.069, -10.162, 23.795]]}, "work_of_adhesion_is_capped": "The calculated work to part is larger than the metal's own work of cohesion, so the work of adhesion is the latter. The work to part is the interface's, and a margin of under about 0.1 J/m² doesn't settle which would break first.", "notes_on_the_results": {"warnings": ["The first layer's atoms have moved sideways against one another by 0.5 Å in rms, so that layer has turned or rearranged under the rest of the film, and the results are for that structure. In PET-MAD this placing takes 1.38 J/m² to part, against a median of 1.38 for all 16."]}, "run_times": ["search of a film's placings with PET-MAD (103 atoms): 118 s on 16 vCPUs (AMD EPYC).", "r²SCAN+rVV10 relaxation of a slab, 5 runs (40 to 103 atoms): 28 to 277 s each on 16 vCPUs (AMD EPYC)."]}